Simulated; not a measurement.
{"formula": "Li6NIBr2", "space_group": "C2/m", "property": "electric field gradients and quadrupole couplings", "method": {"name": "r²SCAN", "program": "dft", "known_error": "In our tests on 74 crystals, 83 quadrupole couplings of various elements lay typically 10% from the measured ones, and within 25% four times in five, though small ones can be far off."}, "notes": ["The gradients are for atoms at rest. Vzz is the tensor's principal value of largest size. A coupling is the size of eQVzz/h, for the isotope's tabulated quadrupole moment Q (Stone, IAEA, INDC(NDS)-0833, 2021). A site's number counts its element's sites in the structure's order.", "Spin–orbit coupling is left out, which can move the gradients at and beside I. In our tests it moved some heavy elements' by next to nothing, and Bi's in Bi₂Se₃ by over half.", "The remaining notes are on the crystal's structure and ground state.", "The gap in r²SCAN is typically 20 to 30% too narrow, by our tests."], "caution": "The crystal's structure or ground state is in some doubt; see the notes after the results.", "structure": {"cell": {"a": 8.535, "b": 8.345, "c": 6.765, "beta": 124.14}, "sites": [["Li", "4i", 0.1191, 0, 0.8292], ["Li", "8j", 0.1563, 0.1674, 0.2181], ["N", "2a", 0, 0, 0], ["I", "2b", 0, 0.5, 0], ["Br", "4h", 0, 0.2297, 0.5]], "relaxed_in": "r²SCAN", "starting_structure": "a calculated one, made by putting other elements into a structure from the Materials Project or the Crystallography Open Database and relaxing it with the learned potential PET-OMat"}, "values": {"sites": {"Li1": {"Vzz_1e21_V_per_m2": -0.41, "asymmetry": 0.1, "isotope": "7Li", "quadrupole_coupling_size_MHz": 0.4, "highest_NQR_line_MHz": 0.2}, "Li2": {"Vzz_1e21_V_per_m2": -0.43, "asymmetry": 0.16, "isotope": "7Li", "quadrupole_coupling_size_MHz": 0.42, "highest_NQR_line_MHz": 0.211}, "N": {"Vzz_1e21_V_per_m2": 0.75, "asymmetry": 0.5, "isotope": "14N", "quadrupole_coupling_size_MHz": 0.372, "highest_NQR_line_MHz": 0.326}, "I": {"Vzz_1e21_V_per_m2": -19.0, "asymmetry": 0.18, "isotope": "127I", "quadrupole_coupling_size_MHz": 316, "highest_NQR_line_MHz": 94.2}, "Br": {"Vzz_1e21_V_per_m2": -6.48, "asymmetry": 0.74, "Vzz_axis": "along b", "isotope": "79Br", "quadrupole_coupling_size_MHz": 48.4, "highest_NQR_line_MHz": 26.3}}}, "ground_state": {"method": "r²SCAN", "program": "dft", "energy_above_hull_meV_per_atom": 18, "magnetic_order": "none"}, "notes_on_the_results": {"notes": ["By Löwdin's projections, Br's p orbital along the axis of Vzz holds 1.92 electrons, and the two across it 1.89 each on average. These counts move charge from anions to cations, so they compare only between sites with like neighbours, and to about 0.03 electron. In our tests an imbalance of under 0.2 electron followed the gradient poorly.", "The remaining notes are on the crystal's structure and ground state.", "The competing phase LiI in space group P6_3mc has its ions in tetrahedra, and isn't the usual form, which is rock salt."]}, "run_times": {"this_property": ["r²SCAN single point with electric field gradients (10 atoms, 200 k-points): 11 s on 4 vCPUs (Intel Xeon).", "r²SCAN single point (10 atoms, 200 k-points): 15 s on 4 vCPUs (Intel Xeon).", "Together these used 1.7 vCPU-minutes."]}}